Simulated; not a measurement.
{"formula": "C6H13N3O9S2", "space_group": "P-1", "property": "orbital make-up of the electronic states", "method": {"name": "r²SCAN+rVV10, with Löwdin's projections of the states", "program": "our DFT code", "known_error": "In our tests on 61 crystals, our DFT code and VASP agreed within 0.05 eV on a centre and 1 point on a share nine times in ten, but another choice of orbitals often changes a share by 10 to 60% of itself, and typically moves a centre by 0.1 eV, or by 0.3 for an early metal's d and 0.7 for a metal's p."}, "notes": ["Our DFT code projects the states on free atoms' orbitals, made orthogonal by Löwdin's method, and our own script averages over energy, so counts and shares are approximate.", "A shell's centre is the mean energy of the middle 80% of its filled states, over all its element's atoms, and its marks are the means around their 10% and 90% points. Its count includes its share of the bonds, so a formally empty shell has one too.", "Energies are from the valence-band top, and states are counted down to −12 eV. A shell may have gaps between its marks, so its centre is a mean and needn't be a level. Weight in a distant band can pull a mark far out, and the centre too.", "The shares of the highest filled and the lowest empty state are means over any states that are degenerate with them. Those within 0.3 eV can differ, since a flatter band nearby can outweigh that state.", "The rest of the states lies in shells that aren't named, such as most elements' outer s, or in no orbital, as between the atoms.", "The remaining notes are on the crystal's structure and ground state.", "In a crystal of molecules, the gap in r²SCAN+rVV10 was typically 35 to 45% narrower than by G₀W₀ in our tests."], "caution": "Some of these results are doubtful; see the notes after them.", "structure": {"cell": {"a": 6.844, "b": 7.374, "c": 12.459, "alpha": 89.05, "beta": 81.9, "gamma": 85.56}, "sites": [["C", "2i", 0.2026, 0.0477, 0.4095], ["C", "2i", 0.2084, 0.386, 0.4036], ["C", "2i", 0.2238, 0.2242, 0.4607], ["C", "2i", 0.2666, 0.2255, 0.5667], ["C", "2i", 0.2735, 0.5479, 0.5551], ["C", "2i", 0.2925, 0.3894, 0.6142], ["H", "2i", 0.077, 0.7242, 0.8358], ["H", "2i", 0.0915, 0.9519, 0.8638], ["H", "2i", 0.1568, 0.7787, 0.9513], ["H", "2i", 0.1639, 0.9301, 0.2817], ["H", "2i", 0.177, 0.3975, 0.3208], ["H", "2i", 0.222, 0.6617, 0.4105], ["H", "2i", 0.2656, 0.2672, 0.9156], ["H", "2i", 0.2813, 0.0984, 0.6108], ["H", "2i", 0.2911, 0.6817, 0.5853], ["H", "2i", 0.3267, 0.3959, 0.6961], ["H", "2i", 0.3052, 0.4264, 1.0056], ["H", "2i", 0.3858, 0.2068, 1.022], ["H", "2i", 0.4978, 0.3285, 0.9242], ["O", "2i", 0.013, 0.49, 0.1906], ["O", "2i", 0.0754, 0.1927, 0.8503], ["O", "2i", 0.1537, 0.0599, 0.3115], ["O", "2i", 0.1943, 0.7283, 0.2519], ["O", "2i", 0.2285, 0.6562, 0.0604], ["O", "2i", 0.231, 0.9048, 0.458], ["O", "2i", 0.3869, 0.8709, 0.699], ["O", "2i", 0.4699, 0.622, 0.8207], ["O", "2i", 0.4853, 0.9372, 0.875], ["N", "2i", 0.1515, 0.8192, 0.8709], ["N", "2i", 0.2327, 0.5408, 0.4528], ["N", "2i", 0.3614, 0.3073, 0.9664], ["S", "2i", 0.0888, 0.6684, 0.1639], ["S", "2i", 0.4047, 0.8111, 0.8082]], "relaxed_in": "r²SCAN+rVV10", "starting_structure": "a measured one from the Crystallography Open Database"}, "values": {"filled_shells": {"C 2p": {"electrons_per_atom": 2.6, "centre_eV": -5.1, "lower_mark_eV": -10.1, "upper_mark_eV": -1.4}, "H 1s": {"electrons_per_atom": 0.5, "centre_eV": -6.71, "lower_mark_eV": -9.7, "upper_mark_eV": -3.5}, "O 2p": {"electrons_per_atom": 4.8, "centre_eV": -2.68, "lower_mark_eV": -6.7, "upper_mark_eV": -0.2}, "N 2p": {"electrons_per_atom": 4.0, "centre_eV": -6.55, "lower_mark_eV": -9.4, "upper_mark_eV": -2.8}, "S 3p": {"electrons_per_atom": 1.3, "centre_eV": -5.93, "lower_mark_eV": -8.3, "upper_mark_eV": -3.7}}, "shares_within_0.3_eV_of_the_valence_band_top_percent": {"O 2p": 96, "N 2p": 2, "C 2p": 1, "the rest": 1}, "shares_within_0.3_eV_of_the_conduction_band_bottom_percent": {"C 2p": 75, "N 2p": 14, "O 2p": 7, "the rest": 4}, "shares_of_the_highest_filled_state_percent": {"O 2p": 96, "N 2p": 1, "C 2p": 1, "the rest": 1}, "shares_of_the_lowest_empty_state_percent": {"C 2p": 75, "N 2p": 14, "O 2p": 8, "the rest": 4}}, "ground_state": {"method": "r²SCAN+rVV10", "program": "our DFT code", "energy_above_hull_meV_per_atom": 120, "magnetic_order": "none"}, "notes_on_the_results": {"notes": ["What a shell has below the lowest energy that is counted, as in the 2s bands of N, O and F, is left out, so its count can be short. That limit may run through a band here, so the marks and centres of C 2p may depend on it.", "The remaining notes are on the crystal's structure and ground state.", "Its volume ends 5% smaller than in the measured structure from which it began. The calculation leaves out thermal and zero-point expansion."]}, "run_times": {"this_property": ["Our DFT code, r²SCAN+rVV10 single point with density of states (66 atoms, 48 k-points, 320-point k-mesh for the density of states): 3.6 min on 16 vCPUs (Intel Xeon)."]}}